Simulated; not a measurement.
{"formula": "Cs3TlW2S8", "space_group": "P-3m1", "property": "Bader charges", "method": {"name": "r²SCAN+rVV10, with Bader's analysis of the density", "program": "our DFT code", "known_error": "In our tests on over 100 crystals, our DFT code's and VASP's mean charges of an element differed by 0.01 e in the median, and by about 0.3 e at most, in perchlorates, where our DFT code's match a calculation with all the electrons."}, "notes": ["Sites are numbered by element in the order of the structure's list, and are given only where an element's atoms differ by 0.05 e or more.", "A Bader charge is not an oxidation state: in a salt it's usually smaller, and in an alloy it also counts how the atoms share the space.", "Our own script averages the atoms' charges, and gives any maximum of the density on a bond between two like atoms of a non-metal or metalloid to those atoms.", "The values leave out spin–orbit coupling.", "The remaining notes are on the crystal's structure and ground state.", "The gap in r²SCAN+rVV10 is typically 20 to 30% too narrow, by our tests.", "With spin–orbit coupling a gap in r²SCAN+rVV10 is usually too narrow, so it needn't be nearer the real one than the gap without."], "values": {"mean_charges_e": {"Cs": 0.85, "Tl": 0.66, "W": 1.84, "S": -0.86}, "charges_of_unlike_sites_e": {"S1": -0.78, "S2": -0.89}, "mean_basin_volumes_Å3": {"Cs": 39.4, "Tl": 28.7, "W": 15.3, "S": 35.5}}, "structure": {"cell": {"a": 7.321, "c": 9.94}, "sites": [["Cs", "1a", 0, 0, 0], ["Cs", "2d", "1/3", "2/3", 0.3602], ["Tl", "1b", 0, 0, 0.5], ["W", "2d", "1/3", "2/3", 0.7902], ["S", "2d", "1/3", "2/3", 1.0079], ["S", "6i", 0.1707, 0.8293, 0.7135]], "relaxed_in": "r²SCAN+rVV10", "starting_structure": "a calculated one from the Alexandria database"}, "ground_state": {"method": "r²SCAN+rVV10", "program": "our DFT code", "energy_above_hull_meV_per_atom": 47, "magnetic_order": "none"}, "run_times": {"this_property": ["Our DFT code, r²SCAN+rVV10 single point with Bader charges (14 atoms, 100 k-points): 38 s on 4 vCPUs (Intel Xeon)."]}}